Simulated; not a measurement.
{"formula": "Rb2Mn2InCl7", "space_group": "I4/mmm", "property": "relaxed structure and formation energy", "method": {"name": "r²SCAN+U+rVV10 (U = 1.7 eV on Mn)", "program": "dft", "known_error": "On oxides and halides with a U in our tests, it missed measured formation enthalpies by 0.03 eV per atom and volumes by 2% on average. Its competing phases and elements may have used any of our builds. Put on one zero, their energies agreed within 0.13 meV per atom in nine of ten, but about one magnetic run in fifty ended in another state."}, "notes": ["A learned potential took the relaxation's first steps, and DFT finished it. No distortion of lower symmetry was looked for, except any that an order of spins or orbitals brings, so the crystal may be unstable against one.", "The hull is built from a list of measured and predicted phases of these elements, in the same method. Most of those were relaxed by a learned potential and then loosely by DFT, which in a few left the potential's cell as it was.", "The energies of the metals with a U, and of O₂, F₂ and Cl₂, each have a shift that is fitted to measured formation enthalpies.", "A label such as Cl1 counts that element's sites, in the structure's order.", "The formation energy is relative to bcc Rb, Mn's fitted energy, fcc In and Cl₂'s fitted energy.", "Our list of phases has no other structure of this formula, so none was compared.", "Its gap is called direct or indirect in the zone of the magnetic cell, which is twice as large as the crystal's primitive cell and folds its bands.", "In our tests on five chlorides and bromides, the gap in r²SCAN with a U was up to 1.5 eV too narrow.", "r²SCAN+U+rVV10 can choose the wrong magnetic order, or give one to a crystal that really has none."], "values": {"formation_energy_eV_per_atom": -1.747, "energy_above_hull_meV_per_atom": 23, "band_gap_eV": 4.44, "gap_is_direct": false, "least_direct_gap_eV": 4.52, "density_g_per_cm3": 3.29, "volume_Å3_per_atom": 27.06, "magnetic_order": "antiferromagnetic", "kind_of_order_is_decided_in_this_method": true, "net_moment_μB_per_formula_unit": 0.0, "dimensions_of_bonding": 3, "is_polar": false, "nearest_neighbours_Å": {"Mn–Cl": 2.5, "Rb–Cl": 3.24, "In–Cl": 3.49}, "neighbours": {"Rb": "9 Cl (1 at 3.24, 4 at 3.38 and 4 at 3.55 Å)", "Mn": "6 Cl (5 at 2.50 and 1 at 2.54 Å) [MnCl₆ octahedron]", "In": "12 Cl (8 at 3.49 and 4 at 3.54 Å) [InCl₁₂ cuboctahedron]", "Cl1": "2 Mn at 2.54 Å (180° apart) and 4 In at 3.54 Å", "Cl2": "1 Mn at 2.50 Å and 5 Rb (1 at 3.24 and 4 at 3.55 Å)", "Cl3": "2 Mn at 2.50 Å (175° apart), 2 Rb at 3.38 Å and 2 In at 3.49 Å"}, "lowest_mixture_of_other_formulas": [{"formula": "RbMnCl3", "space_group": "P6_3/mmc", "share_of_atoms": 0.833, "formation_energy_eV_per_atom": -1.933, "structure_is_from": "the Materials Project"}, {"formula": "In7Cl9", "space_group": "Pa-3", "share_of_atoms": 0.148, "formation_energy_eV_per_atom": -1.074, "structure_is_from": "the Materials Project"}, {"formula": "In", "share_of_atoms": 0.018}], "energy_above_that_mixture_meV_per_atom": 23}, "structure": {"cell": {"a": 5.003, "c": 25.946}, "sites": [["Rb", "4e", 0, 0, 0.1812], ["Mn", "4e", 0, 0, 0.4022], ["In", "2a", 0, 0, 0], ["Cl", "2b", 0, 0, 0.5], ["Cl", "4e", 0, 0, 0.306], ["Cl", "8g", 0, 0.5, 0.0938]], "relaxed_in": "r²SCAN+U+rVV10 (U = 1.7 eV on Mn)", "before_relaxation": {"source": "a calculated one from the Alexandria database", "space_group": "I4/mmm", "cell": {"a": 5.084, "c": 26.34}, "sites": [["Rb", "4e", 0, 0, 0.1812], ["Mn", "4e", 0, 0, 0.4025], ["In", "2a", 0, 0, 0], ["Cl", "2b", 0, 0, 0.5], ["Cl", "4e", 0, 0, 0.3078], ["Cl", "8g", 0, 0.5, 0.0939]]}}, "notes_on_the_results": {"notes": ["Through its 6 Cl, Mn shares faces with 4 In, and corners with 5 Mn (Mn–Cl–Mn 175 to 180°). Through its 12 Cl, In shares faces with 8 Mn and 4 In, and corners with 4 In. That count leaves out Rb.", "Occupations of the d shells' natural orbitals, out of 1 for each spin, with U = 1.7 eV on Mn: Mn, majority 1.00 × 3, 0.99 × 2 and minority 0.10 × 2, 0.03 × 3."]}, "run_times": {"relaxation_and_ground_state": ["The learned potential PET-OMat, first guess at the structure, which DFT may not use (12 atoms): 11 s on 4 vCPUs (AMD EPYC).", "r²SCAN+U+rVV10 single point, 6 runs (12 atoms, spin-polarised): from 18 s (64 k-points, light settings) to 31 s (49 k-points, light settings) on 4 vCPUs (Intel Xeon), summing to 2.4 min.", "r²SCAN+U+rVV10 single point, 6 runs (24 atoms, spin-polarised, light settings): from 8 s (25 k-points) to 14 s (32 k-points) on 16 vCPUs (Intel Xeon), summing to 62 s.", "r²SCAN+U+rVV10 relaxation, 3 runs (spin-polarised): from 13 s (12 atoms, 128 k-points, 2 steps) to 47 s (24 atoms, 64 k-points, 4 steps) on 16 vCPUs (Intel Xeon), summing to 77 s.", "r²SCAN+U+rVV10 single point with band energies, 2 runs (24 atoms, 64 k-points, spin-polarised): 2.0 min (bands at 40 k-points) and 2.1 min (bands at 10 k-points) on 16 vCPUs (Intel Xeon).", "Together these used 1.9 vCPU-hours."]}}